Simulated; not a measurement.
{"formula": "Sr2IrN", "space_group": "I-42d", "property": "band gap", "method": {"name": "HSE06, without phonons or spin–orbit coupling", "program": "our DFT code", "known_error": "In our tests HSE06 closed several narrow gaps, of up to 0.3 eV, and an optical one of 0.75 eV. A zero can also be false where the real crystal has a lower symmetry."}, "notes": ["The calculation keeps the crystal's symmetry, so it could miss a gap that needs orbitals or charges to order, or atoms to pair."], "caution": "The crystal's structure or ground state is in some doubt; see the notes after the results.", "values": {"band_gap_eV": 0.0, "band_gap_with_spin_orbit_eV": null}, "structure": {"cell": {"a": 10.594, "c": 3.776}, "sites": [["Sr", "8d", 0.4517, 0.25, 0.125], ["Ir", "4a", 0, 0, 0], ["N", "4b", 0, 0, 0.5]], "relaxed_in": "r²SCAN+rVV10", "starting_structure": "a calculated one from the Open Quantum Materials Database"}, "ground_state": {"method": "r²SCAN+rVV10", "program": "our DFT code", "energy_above_hull_meV_per_atom": 35, "band_gap_eV": 0.0, "band_gap_with_spin_orbit_eV": 0.0, "magnetic_order": "none"}, "repeats": [{"of": "relaxation and ground state", "report": ["Where the record gives no value, any figure that this repeat has for it isn't a value either.", "VASP relaxed Sr₂IrN again in r²SCAN+rVV10, from our DFT code's structure but with its own starting spins, with VASP's own PAW files and energies of the elements. Our DFT code's values are in brackets.", "It has space group I-42d, with a = 10.596 Å (10.594 Å), c = 3.775 Å (3.776 Å), and no atom shifted by more than 0.009 Å within the cell.", "Formation energy: −0.594 eV per atom (−0.585).", "Volume: 26.49 Å³ per atom (26.49).", "Gap in HSE06: 0.00 eV (0.00).", "Gap in r²SCAN+rVV10: 0.00 eV (0.00)."], "run_times": {"this_calculation": ["The learned potential PET-OMat, finite-difference Hessian to precondition DFT's relaxation, 2 runs (8 atoms): 6 to 7 s each on 4 vCPUs (AMD EPYC).", "Our DFT code, HSE06 single point with band energies (8 atoms, 24 k-points, bands at 3 k-points): 16 s on 16 vCPUs (AMD EPYC)."]}}], "notes_on_the_results": {"notes": ["HSE06 with spin–orbit coupling wasn't run, since so plain a metal would have no gap with it either.", "The remaining notes are on the crystal's structure and ground state.", "Another structure of this formula, one from Alexandria in space group P4/mmm, lies 28 meV per atom below the crystal."]}, "run_times": {"this_property": ["Our DFT code, HSE06 single point with band energies (8 atoms, 81 k-points, bands at 6 k-points): 26 s on 16 vCPUs (AMD EPYC).", "Our DFT code, HSE06 single point (8 atoms, 81 k-points): 16 s on 16 vCPUs (AMD EPYC).", "Together these used 11 vCPU-minutes."]}}